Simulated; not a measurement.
{"formula": "LiC5H3O4N2·H2O", "space_group": "P1", "property": "second-order optical susceptibility", "method": {"name": "r²SCAN perturbation theory to third order, for the electrons at low frequency with the ions held, on the structure from r²SCAN+rVV10", "program": "The DFT code, with our own scripts for the figures over directions", "known_error": "In our tests on 17 crystals with gaps over 1.5 eV in r²SCAN, a main entry was typically 15% from the one measured with infrared light and at worst 3 times it, in NaNO₂, and small entries were far rougher."}, "notes": ["The response has local fields but no excitons, and keeps r²SCAN's own gap, which is about 3.4 eV on its k-mesh, though a mesh can miss the band edges.", "d is half of χ⁽²⁾, in Voigt's notation with x along a and y in the plane of a and b. Symmetry, and Kleinman's at low frequency, gives the entries that aren't listed, and all change sign in the inverted crystal.", "A powder's d is Kurtz and Perry's root mean square over orientations, which ignores phase matching. The largest d is a size, without its sign.", "The groups that contain hydrogen are held in one orientation here. In a real crystal such groups often turn or are disordered, which can average their share of the effect away.", "The remaining notes are on the crystal's structure and ground state.", "The gap in r²SCAN+rVV10 is typically 20 to 30% too narrow, by our tests."], "values": {"powder_d_pm_per_V": 1.11, "largest_d_with_pump_and_harmonic_polarised_alike_pm_per_V": 2.08, "light_polarised_for_that_d": "at θ = 41° from z and φ = −169° from x", "d_pm_per_V": {"d22": -1.08, "d13": -0.86, "d31": 0.71, "d23": -0.69, "d11": -0.54, "d33": 0.52, "d16": 0.33, "d12": -0.06, "d32": 0.02, "d14": -0.01}, "refractive_indices_for_light_polarised": {"at θ = 69° from z and φ = −50° from x": 1.423, "at θ = 52° from z and φ = −158° from x": 1.718, "at θ = 45° from z and φ = 61° from x": 1.762}, "miller_ratio_pm_per_V": 0.227}, "structure": {"cell": {"a": 4.912, "b": 5.221, "c": 6.661, "alpha": 88.79, "beta": 78.18, "gamma": 78.93}, "sites": [["Li", "1a", 0.0007, 0.0003, 0.0029], ["C", "1a", 0.3885, 0.2966, 0.741], ["C", "1a", 0.6463, 0.2141, 0.387], ["C", "1a", 0.7614, 0.5241, 0.6031], ["C", "1a", 0.8115, 0.4026, 0.4173], ["C", "1a", 0.9214, 0.7272, 0.6542], ["O", "1a", 0.1267, 0.7713, 0.5199], ["O", "1a", 0.1964, 0.2592, 0.8818], ["O", "1a", 0.3054, 0.7877, 0.1178], ["O", "1a", 0.6753, 0.0913, 0.2235], ["O", "1a", 0.8339, 0.8317, 0.8277], ["N", "1a", 0.4446, 0.1701, 0.5542], ["N", "1a", 0.5569, 0.4699, 0.7596], ["H", "1a", 0.232, 0.7457, 0.2608], ["H", "1a", 0.3216, 0.0331, 0.5415], ["H", "1a", 0.4466, 0.8915, 0.1306], ["H", "1a", 0.5104, 0.5739, 0.8962], ["H", "1a", 0.9727, 0.4434, 0.2906]], "relaxed_in": "r²SCAN+rVV10", "starting_structure": "a measured one from the Crystallography Open Database"}, "ground_state": {"method": "r²SCAN+rVV10", "program": "dft", "energy_above_hull_meV_per_atom": 84, "magnetic_order": "none"}, "notes_on_the_results": {"notes": ["Miller's ratio is the powder's d over the cube of the mean linear susceptibility. The run bounds its own numerical error at 0.01 pm/V in an entry of d."]}, "run_times": {"this_property": ["r²SCAN DFPT Raman tensors and χ⁽²⁾ with their ground state (18 atoms, 36 k-points, 48-point k-mesh for the density and further k-points of its own for the field's response): 57 s on 16 vCPUs (Intel Xeon)."]}}